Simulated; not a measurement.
{"formula": "TmCd", "space_group": "Pm-3m", "property": "sound speeds, the Debye temperature, and rough estimates of the thermal conductivity", "method": {"name": "Christoffel's equation for sound, starting from the crystal as relaxed in PBE+D3", "program": "dft", "run_in": "PBE+D3", "by_quantity": ["Debye temperature, longitudinal speed of sound, transverse speed of sound: PBE+D3, from the elastic constants"], "in_general": "The elastic constants, from strained cells in the ground state's own method, give the speeds and the Debye temperature. Cahill's model gives the conductivity of a glass, and Slack's formula a rough one for the crystal, with no scattering calculated and the anharmonicity guessed from Poisson's ratio. In our test on 51 measured crystals, with r²SCAN's elastic constants, Slack's was typically off by a factor of 2.6, either way. The ground state's own program gives the stresses. Our own scripts fit the elastic constants to them, and apply the published formulas.", "caveats": ["Our PAW files hold the 4f electrons of Tm in the core, as those of a trivalent ion, so its 4f moments and levels are left out unless a method treats that shell by name."]}, "structure": {"cell": {"a": 3.646}, "sites": [["Tm", "1a", 0, 0, 0], ["Cd", "1b", 0.5, 0.5, 0.5]], "relaxed_in": "PBE+D3", "starting_structure": "a measured one from the Crystallography Open Database"}, "values": {"longitudinal_sound_speed_of_a_polycrystal_in_km/s": 3.35, "shear_sound_speed_of_a_polycrystal_in_km/s": 1.79, "Debye_mean_of_the_sound_speeds_in_km/s": 1.94, "highest_sound_speed_in_any_direction_in_km/s": 3.74, "lowest_sound_speed_in_any_direction_in_km/s": 1.23, "acoustic_impedance_of_a_polycrystal_in_MRayl": 32.2, "Debye_temperature_from_the_elastic_constants_in_K": 200, "least_lattice_thermal_conductivity_at_300_K_by_Cahill's_model_in_W/(m_K)": 0.44, "lattice_thermal_conductivity_at_300_K_by_Slack's_formula_in_W/(m_K)": null}, "notes_on_the_results": {"notes": ["Sound, from the elastic constants by the DFT code's PBE+D3: in a polycrystal 3.35 km/s lengthwise and 1.79 in shear, from a bulk modulus of 66.8 GPa, a shear modulus of 30.8 GPa and a density of 9.64 g/cm³. Its acoustic impedance is 32.2 MRayl.", "The three waves' speeds in km/s are 2.99, 2.30 and 2.30 along a. Over all directions they range from 1.23 to 3.74.", "Debye temperature: 200 K, from a mean speed of 1.94 km/s, which is over the single crystal's directions and weights the slowest waves most.", "Cahill's model gives 0.44 W/(m K) at 300 K for the conductivity that its lattice would have as a glass, which is roughly the least that it could have.", "In PBE+D3 it is a metal, whose electrons carry and scatter heat, so Slack's estimate is left out."]}, "run_times": {"this_calculation": ["PBE+D3 relaxation in a fixed cell for the elastic constants, 2 runs (2 atoms, 22×22×22 k-mesh, 1 step): 4 to 7 s each on 16 vCPUs."]}}